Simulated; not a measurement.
{"material": "amorphous As₄₂Sb₁₇Se₂₉Te₁₂", "family": "selector and phase-change alloys", "design": {"base": "As", "second": "Sb", "second_percent": 17, "third": "Te", "third_percent": 12, "fourth": "Se", "fourth_percent": 29}, "nominal_atomic_percent": {"As": 42.0, "Sb": 17.0, "Se": 29.0, "Te": 12.0}, "method": "One cell of this glass, which learned potentials quenched from the melt and DFT then relaxed. One cell's values scatter about the glass's. The melts were cooled under a load, which was chosen to bring six trial glasses near their measured densities. So fast a quench leaves more disorder than a real glass has, and the composition may really crystallise or unmix. VASP then calculated the cells in r²SCAN+rVV10 at one k-point, without spin. A cell counts as relaxed if no force is over 0.15 eV/Å. A learned potential proposes how the ions follow a strain or a field, and directions in which it slides are pinned. That can leave one cell's modulus a fifth too high. The moduli are Voigt's averages, an upper bound. Neighbours are counted within 0.4 Å of the sum of their covalent radii but not across four-membered rings, and their means are over the atoms. The mean bond length averages each kind of bond's median. The formation energy is from the elements' crystals and molecules, whose runs had their own cutoff and k-meshes, with no correction. The electrons' responses are plain r²SCAN's. The spectrum is of independent electrons on a finer mesh, with the empty bands raised by HSE06's shift. Tauc's line is fitted where α is 100,000 to 400,000 per cm. The index is at 1550 nm, from that spectrum alone. The index leaves out the defects' absorption, below the Tauc gap or under 0.25 eV in r²SCAN. A nearly gapless cell's index can be a fifth from the others'.", "check_against_measurements": {"summary": "Against measurements on chalcogenide films and glasses, this method's mean error, and its root-mean-square error in a change, were: density 3% low and 4% (32 cases, and 1 with no value); Young's modulus 14% low and 20% (32 cases); index 7% high and 11% (18 cases); dielectric constant κ 4% high and 24% (8 cases, and 2 with no value); Tauc gap 22% low and 29% (27 cases). Over amorphous materials of all sorts, they were 1% high and 2% for 50 bond lengths, and 1% high and 13% for 53 coordination numbers. Between like materials the Tauc gap did no better than predicting no change. There were too few cases to judge dielectric constant κ. No formation energy or thermal conductivity was compared.", "properties": {"density": {"bar": "met", "least_change_taken_as_resolved": "10%"}, "Young's modulus": {"bar": "missed, with an error in a change of 20%, against a bar of 13% and 44% for predicting no change", "least_change_taken_as_resolved": "22%"}, "refractive index": {"bar": "missed, with an error in a change of 11%, against a bar of 3.5% and 22% for predicting no change", "least_change_taken_as_resolved": "13%"}, "mean bond length": {"bar": "missed, with an error in a change of 2.7% among films, against a bar of 2% and 22% for predicting no change", "least_change_taken_as_resolved": "4%"}, "mean coordination number": {"bar": "missed, with an error in a change of 13% (15% among films), against a bar of 10% and 69% for predicting no change", "least_change_taken_as_resolved": "17%"}}, "failed": {"Tauc gap, between like materials": "an error in a change of 29%, against a bar of 9% and 24% for predicting no change"}}, "atoms_in_the_cell": {"As": 41, "Sb": 17, "Se": 29, "Te": 12}, "density_g_per_cm3": 5.022, "youngs_modulus_gpa": 17.966, "mean_coordination": 2.646, "mean_bond_length_angstrom": 2.586, "formation_energy_ev_per_atom": 0.002, "bulk_modulus_gpa": 16.618, "shear_modulus_gpa": 6.806, "failures": [], "structure_from_the_learned_potential": {"cubic_cell_side_angstrom": 14.319, "positions_angstrom": {"As": [[12.143, 12.366, 3.885], [1.625, 5.076, 2.381], [2.716, 6.691, 6.167], [7.67, 7.944, 2.636], [12.156, 13.856, 0.481], [13.272, 10.133, 11.934], [6.128, 1.076, 11.579], [9.068, 14.026, 2.21], [9.772, 14.007, 14.121], [12.691, 11.078, 5.954], [7.998, 7.649, 6.194], [11.742, 6.745, 11.654], [10.079, 8.139, 12.797], [1.058, 8.377, 6.892], [10.59, 6.081, 4.17], [1.385, 7.73, 9.291], [12.041, 11.343, 0.392], [13.654, 12.949, 7.184], [8.567, 8.504, 9.564], [8.149, 7.145, 11.61], [0.511, 10.337, 4.907], [8.161, 6.06, 4.148], [12.264, 0.564, 6.373], [7.485, 2.494, 13.089], [0.95, 4.963, 5.896], [7.319, 14.083, 6.404], [3.072, 6.022, 8.617], [8.931, 11.534, 2.189], [13.733, 6.213, 9.055], [5.315, 7.879, 3.461], [13.604, 6.678, 6.632], [11.413, 0.359, 2.705], [7.594, 4.293, 2.065], [11.176, 10.554, 2.568], [4.802, 1.761, 3.549], [11.845, 7.765, 9.418], [9.055, 11.115, 7.012], [13.19, 9.802, 9.488], [9.628, 11.52, 14.091], [7.493, 6.324, 0.725], [1.624, 4.078, 8.125]], "Sb": [[5.438, 10.881, 5.825], [1.538, 10.818, 11.884], [9.01, 3.105, 7.067], [3.951, 7.361, 0.022], [11.158, 1.375, 10.368], [3.536, 12.931, 9.052], [3.111, 11.809, 0.853], [3.781, 2.645, 7.288], [11.229, 11.648, 9.234], [1.369, 13.886, 5.589], [6.628, 12.462, 13.67], [11.211, 3.464, 3.989], [6.415, 4.408, 9.628], [0.426, 1.056, 12.788], [3.918, 2.67, 14.311], [13.015, 4.086, 0.222], [4.769, 9.495, 11.171]], "Se": [[4.719, 10.23, 3.374], [14.119, 1.631, 5.276], [2.036, 5.522, 14.315], [9.359, 10.501, 10.71], [3.34, 0.648, 2.039], [2.216, 0.719, 8.197], [4.167, 12.683, 12.973], [5.62, 7.643, 5.865], [0.918, 12.406, 13.918], [9.473, 13.075, 5.693], [6.757, 1.824, 9.368], [2.253, 9.352, 0.178], [7.134, 12.309, 8.058], [3.077, 11.24, 7.098], [12.72, 1.883, 8.364], [1.185, 12.709, 10.107], [5.743, 13.294, 4.8], [6.23, 8.927, 9.081], [7.429, 13.348, 11.381], [5.744, 4.109, 12.732], [6.88, 4.547, 6.993], [2.746, 1.897, 12.03], [8.448, 9.776, 5.1], [13.541, 5.237, 2.595], [2.914, 2.516, 4.843], [8.88, 2.356, 4.591], [0.409, 2.241, 0.84], [3.949, 7.094, 11.754], [6.188, 1.203, 0.372]], "Te": [[6.664, 9.568, 13.234], [10.65, 2.781, 1.185], [13.725, 8.47, 3.411], [13.852, 7.734, 12.819], [0.307, 12.566, 3.079], [5.091, 4.371, 2.677], [10.881, 5.211, 6.674], [13.056, 3.098, 11.497], [10.128, 6.472, 0.562], [9.077, 4.839, 10.55], [2.031, 7.547, 3.289], [12.088, 13.193, 11.434]]}}, "structure_relaxed_by_dft": {"cubic_cell_side_angstrom": 14.364, "positions_angstrom": {"As": [[12.15, 12.356, 4.167], [1.555, 5.022, 2.374], [2.81, 6.689, 6.132], [7.68, 7.934, 2.726], [12.356, 13.804, 0.56], [13.357, 10.077, 11.998], [6.205, 0.995, 11.637], [9.081, 14.058, 2.004], [10.037, 13.97, 13.991], [12.947, 10.978, 6.066], [8.129, 7.978, 6.148], [11.789, 6.713, 11.634], [10.132, 8.118, 12.805], [1.122, 8.407, 6.791], [10.52, 6.092, 4.206], [1.337, 7.771, 9.24], [12.215, 11.292, 0.639], [13.869, 12.966, 7.215], [8.623, 8.526, 9.539], [8.178, 7.16, 11.601], [0.635, 10.296, 4.849], [8.078, 5.947, 4.159], [12.378, 0.447, 6.381], [7.502, 2.461, 13.17], [1.006, 5.004, 5.787], [7.001, 14.304, 6.314], [3.037, 6.029, 8.625], [9.003, 11.567, 2.039], [13.745, 6.28, 8.923], [5.311, 7.836, 3.581], [13.676, 6.732, 6.476], [11.378, 0.394, 2.619], [7.646, 4.325, 2.093], [11.193, 10.579, 2.766], [4.824, 1.735, 3.481], [11.856, 7.813, 9.405], [8.912, 11.557, 7.084], [13.27, 9.815, 9.542], [9.905, 11.463, 14.043], [7.431, 6.357, 0.747], [1.605, 4.106, 8.061]], "Sb": [[5.401, 10.887, 5.955], [1.559, 10.904, 12.005], [9.068, 3.049, 7.077], [3.946, 7.452, 0.05], [11.134, 1.243, 10.314], [3.482, 12.982, 9.13], [3.114, 11.833, 0.914], [3.778, 2.663, 7.32], [11.261, 11.631, 9.278], [1.419, 13.959, 5.526], [6.669, 12.492, 13.884], [11.249, 3.514, 3.989], [6.422, 4.322, 9.677], [0.461, 1.043, 12.729], [3.946, 2.703, 14.321], [12.974, 4.046, 0.141], [4.9, 9.658, 11.309]], "Se": [[4.508, 10.119, 3.549], [14.169, 1.642, 5.282], [2.13, 5.497, 14.353], [9.459, 10.447, 10.789], [3.229, 0.735, 2.046], [2.215, 0.733, 8.191], [4.239, 12.689, 13.091], [5.749, 7.716, 5.979], [0.974, 12.556, 13.992], [9.3, 13.581, 5.807], [6.864, 1.75, 9.425], [2.183, 9.406, 0.282], [6.912, 12.619, 8.087], [2.997, 11.301, 7.194], [12.805, 1.743, 8.404], [1.128, 12.754, 10.194], [5.658, 13.202, 4.685], [6.299, 9.134, 9.143], [7.53, 13.308, 11.57], [5.805, 4.118, 12.778], [6.967, 4.534, 7.08], [2.798, 1.87, 12.019], [8.36, 10.161, 5.158], [13.533, 5.293, 2.466], [2.964, 2.505, 4.866], [8.877, 2.449, 4.552], [0.39, 2.252, 0.729], [4.044, 7.238, 11.818], [6.159, 1.209, 0.413]], "Te": [[6.719, 9.625, 13.44], [10.645, 2.664, 1.149], [13.755, 8.557, 3.31], [13.987, 7.643, 12.711], [0.181, 12.688, 3.099], [5.11, 4.324, 2.7], [10.993, 5.136, 6.667], [12.93, 3.019, 11.544], [10.069, 6.4, 0.51], [9.063, 4.831, 10.629], [2.02, 7.466, 3.309], [12.115, 13.176, 11.476]]}}, "run_times": ["melt and quench on a learned NEP in LAMMPS, and an anneal on PET-MAD-S 1.6, 6 runs (99 to 101 atoms): 1,649 to 1,862 s each on 4 vCPUs (AMD EPYC).", "r²SCAN+rVV10 relaxation in VASP, 6 runs (99 to 101 atoms): 368 to 2,104 s each on 16 vCPUs (AMD EPYC, Intel Xeon).", "r²SCAN response to a field in VASP, 3 runs (99 to 101 atoms): 1,541 to 5,439 s each on 16 vCPUs (AMD EPYC, Intel Xeon).", "r²SCAN+rVV10 elastic constants in VASP, 6 runs (99 to 101 atoms): 744 to 1,152 s each on 16 vCPUs (AMD EPYC, Intel Xeon).", "HSE06 levels in VASP, 4 runs (99 to 101 atoms): 158 to 258 s each on 16 vCPUs (AMD EPYC, Intel Xeon).", "r²SCAN optical spectrum in VASP, 4 runs (99 to 101 atoms): 404 to 1,031 s each on 16 vCPUs (AMD EPYC, Intel Xeon).", "r²SCAN+rVV10 force constants in VASP (99 atoms): 457 s on 16 vCPUs (AMD EPYC).", "r²SCAN response to a field in VASP, with no result: 4,656 s on 16 vCPUs (Intel Xeon)."]}